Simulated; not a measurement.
{"formula": "Ti2Ni4Cu3", "space_group": "P-3m1", "property": "plasma frequency and Fermi velocity", "method": {"name": "r²SCAN", "program": "The DFT code and BoltzTraP2 26.3.1", "known_error": "In our tests on 28 metals, its plasma frequencies missed the measured ones by 13% in the median and were mostly too high, most of all in the magnets Fe and FeSn, at 1.7 and 2.6 times the measured."}, "notes": ["BoltzTraP2 interpolated the bands from 572 irreducible k-points. The sums over the Fermi surface are at 300 K, without spin–orbit coupling. The plasma frequency is Drude's, unscreened. All electrons are taken to have one mean free path λ, which isn't calculated. Correlations that make electrons heavier are left out."], "values": {"plasma_frequency_eV": 3.13, "rms_fermi_velocity_1e5_m_per_s": 3.28, "resistivity_times_mean_free_path_1e-16_ohm_m2": 17.9, "lowest_plasma_frequency_eV": 2.5, "highest_plasma_frequency_eV": 3.4, "resistivity_times_mean_free_path_along_best_axis_1e-16_ohm_m2": 15.4, "resistivity_times_mean_free_path_along_worst_axis_1e-16_ohm_m2": 26.6}, "structure": {"cell": {"a": 4.039, "c": 7.524}, "sites": [["Ti", "2d", "1/3", "2/3", 0.2202], ["Ni", "2c", 0, 0, 0.3326], ["Ni", "2d", "1/3", "2/3", 0.89], ["Cu", "1a", 0, 0, 0], ["Cu", "2d", "1/3", "2/3", 0.5592]], "relaxed_in": "r²SCAN", "starting_structure": "a calculated one from the Alexandria database"}, "ground_state": {"method": "r²SCAN", "program": "dft", "energy_above_hull_meV_per_atom": 81, "magnetic_order": "none"}, "notes_on_the_results": {"notes": ["The plasma frequency is 3.40 eV in the ab plane and 2.50 along c, with a root mean square of 3.13. On their own k-mesh, these sums have 0.41 states per eV and atom at the Fermi level.", "The resistivity times λ is 15.4 × 10⁻¹⁶ Ω m² in the ab plane and 26.6 along c, with a harmonic mean of 17.9."]}, "run_times": {"this_property": ["r²SCAN single point with band energies (9 atoms, 450 k-points, bands at 98 k-points): 17 s on 4 vCPUs (AMD EPYC).", "r²SCAN single point with band energies, 4 runs (9 atoms, 450 k-points): from 8 s to 11 s (both of those: bands at 320 k-points) on 16 vCPUs (AMD EPYC), summing to 38 s.", "BoltzTraP2, band interpolation and Boltzmann transport, 3 runs (9 atoms, 6 bands): from 3 s (98 irreducible k-points) to 5 s (572 irreducible k-points) on 4 vCPUs (AMD EPYC), summing to 11 s.", "Together these used 12 vCPU-minutes."]}}